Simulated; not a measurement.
{"what": "One He atom of 25 eV hits bare W(100), along the normal, as an ion from a plasma would", "aimed_at": "point 25 of an evenly scattered sequence", "series": "Other records change one of the energy, the projectile, the angle, the aim and the surface.", "method": "Born–Oppenheimer dynamics on r²SCAN forces from plane-wave PAW DFT in VASP, at a cutoff of 400 eV, with the PAW files W_sv_GW and He_GW, one k-point off Γ, Gaussian smearing of 0.2 eV and no dipole correction. Our script moved the atoms by velocity Verlet, with a varying time step. The slab was relaxed in r²SCAN, to forces of 0.04 eV/Å, and starts at rest, with no thermal or zero-point motion. The He arrives as a neutral atom with 25 eV far from the surface, and stands for an ion that has been neutralised on its way in. The atoms at the slab's back are on weak springs, with friction and a mass of at least 16 daltons, so that they take up the shock as a deep solid would. Atoms over 3.6 Å to the side of the first contact have a weaker friction, which takes up what would have spread sideways, unless the projectile has touched them or they're off their sites. Spin-polarised states are tried as atoms come loose, but only for H and for those with two or more unpaired electrons when free, and not always for fast ones, which can be taken out from 1 Å beyond a bond's length. If a trial's state is lower, and the atom or group that gains the moment is loose, that gets the difference back as motion, having been pulled back by too high a state. Otherwise the difference is lost. Whatever comes clear of the slab is taken out of the cell, and its energy is corrected for the rest of its way by calculating it and the slab apart. The run ends 60 fs after the last atom had 1 eV or was on its way out, or at a limit of time or steps. It goes on for up to 510 fs after the hardest collision while a halogen, or a projectile heavier than He, is driven in and most of the energy is potential, since it may then rebound. If a bond has changed, an atom other than H is over 2 Å from its place, or the slab has gained or lost an atom, it's then relaxed with its back held, which is a sudden quench.", "surface": "The slab was cut from the bulk crystal, with 7 atomic layers. The lowest 2 are held at the bulk's places. The cell is narrower than the usual one, in which the electrons converged too slowly. That should matter little, since He of this energy hardly moves W. For this impact it was thickened by 1.6 Å of its crystal. The cell is W₆₄, over 80 Å², and 11.1 Å thick. Here only 8 atoms count as its back, and the rest are free. In r²SCAN its top layer relaxed into the c(2×2) zigzag, with its atoms 0.28 Å to either side of their ideal places.", "known_errors": "This is one trajectory, and no yield or mean. The first collision changes smoothly with the aim and the energy, but what leaves and what damage stays can change wholly with a shift of a few tenths of an Å, as a real surface's vibrations would bring. The surface is undamaged, where one under a plasma is soon disordered. The electrons stay in their ground state, so an ion's neutralisation energy and any heating of the electrons are left out. Along the part of its path that lies no more than 1 Å outside the slab, Lindhard and Scharff's formula puts the projectile's loss to them at 6.2 eV (25% of its energy), which is only a rough guide for so slow an atom. The usual cells' sizes and frictions were tested with the learned potential NEP89 and a ZBL repulsion, on 780 impacts of Ar at 25 to 75 eV on 13 surfaces, against cells of about 800 to 1,500 atoms, which for the amorphous ones were wider but no deeper. The projectile's fate was the same in 97%, and the energy that it kept differed by a mean 0.4% of the impact's. Where either cell lost an atom off its top, both lost as many in about 70%. The counts of broken bonds differed by 28% of their mean. In r²SCAN this method passed our check against measured scattering and trapping of noble gases on Pt and W, which doesn't test damage or sputtering. For Xe of 4 to 14 eV on Pt(111), the 89 of 96 trajectories that left at the measured angles lost a mean 47% of their energy, against 53% measured at 800 K (Rettner, Barker and Bethune, Phys. Rev. Lett. 67, 2183 (1991), read off a later replot). Their mean error was 11% of the loss, and 34% of its larger changes, of which 94% had the right sign. That met the mark that we had set beforehand. Of He atoms of 8, 15 and 25 eV on W(100), in a narrower cell of 64 atoms with the c(2×2) reconstruction, 0 of 32, 4 of 32, 9 of 32 weren't reflected, which a thin slab and a short run overstate, against 1%, 6%, 20% measured (van Gorkum and Kornelsen, Radiat. Eff. 52, 25 (1980)). That met the mark that we had set beforehand.", "depths": "Depths count down from the host's top, which is the highest atom of its own elements in the slab at rest, outside any loose molecule, and are negative above that. Bonds are judged by distance.", "first_atoms_near_the_line_of_flight_in_r²SCAN": [{"atom": "W", "depth_Å": 0.0, "off_the_line_by_Å": 1.18, "bonded_to": "9 W", "its_shortest_bond_Å": 2.49, "Bader_charge_e": -0.11}, {"atom": "W", "depth_Å": 0.0, "off_the_line_by_Å": 1.79, "bonded_to": "9 W", "its_shortest_bond_Å": 2.49, "Bader_charge_e": -0.11}, {"atom": "W", "depth_Å": 1.5, "off_the_line_by_Å": 1.14, "bonded_to": "13 W", "its_shortest_bond_Å": 2.49, "Bader_charge_e": 0.07}, {"atom": "W", "depth_Å": 3.1, "off_the_line_by_Å": 1.4, "bonded_to": "14 W", "its_shortest_bond_Å": 2.72, "Bader_charge_e": 0.02}], "outcome_in_r²SCAN": "The He is reflected, and keeps 7.10 eV (28.4% of its energy). Nothing else leaves within 351 fs. No bond is left broken or new.", "the_trajectory_in_r²SCAN": {"fs": 351, "steps": 324, "the_projectile's_greatest_depth_Å": 3.49, "its_closest_approaches_Å": {"W": 1.07}, "what_came_clear": [{"what": "He", "through": "the top", "clear_after_fs": 216, "kinetic_energy_far_away_eV": 7.1, "degrees_from_the_normal": 20, "turned_by_degrees": 160, "cost_of_the_rest_of_its_way_when_taken_out_eV": -0.03}], "greatest_kinetic_energy_of_one_of_the_slab's_atoms_eV": {"W": {"in_the_trajectory": 2.18, "from_a_head-on_collision_of_two_free_atoms": 2.09}}, "where_the_energy_is_at_the_end_eV": {"the_motion_of_all_that_left": 7.1, "the_motion_of_all_that_stayed": 6.45, "potential_energy": 7.47, "taken_up_by_friction": 4.25, "lost_in_changes_of_electronic_state": 0.0, "lost_by_the_total's_error": -0.28}, "some_steps": {"columns": ["fs", "the projectile's depth, Å", "its kinetic energy, eV", "its nearest atom, Å", "the slab's kinetic energy, eV", "the potential energy, eV"], "rows": [[0.4, -3.27, 24.95, "W 3.48", 0.0, 0.05], [2.3, -2.62, 24.82, "W 2.88", 0.0, 0.18], [4.1, -1.97, 24.49, "W 2.30", 0.0, 0.5], [6.0, -1.32, 23.53, "W 1.77", 0.0, 1.46], [8.0, -0.68, 19.37, "W 1.37", 0.01, 5.63], [10.3, -0.06, 16.76, "W 1.36", 0.13, 8.11], [12.5, 0.5, 14.93, "W 1.36", 0.25, 9.78], [15.3, 0.96, 11.6, "W 1.24", 0.69, 12.7], [30.4, 2.43, 3.37, "W 1.07", 1.61, 20.17], [46.3, 1.21, 10.67, "W 1.31", 4.34, 10.18], [87.4, 2.93, 2.96, "W 1.27", 5.02, 17.09], [140.3, 3.4, 2.86, "W 1.50", 6.96, 14.47], [212.7, -2.9, 7.02, "W 3.47", 7.04, 9.19], [255.4, null, null, null, 8.21, 7.15], [339.4, null, null, null, 6.31, 7.8]]}}, "the_hardest_collision": {"about": "The step with the greatest force on the projectile, before anything had left. Its potential energy counts from the slab at rest and the projectile far away, and is a single point in each method on r²SCAN's structures. ", "fs": 30.4, "depth_Å": 2.43, "nearest_atom": "W", "distance_Å": 1.07, "r²SCAN_force_eV_per_Å": 68.1, "the_projectile's_kinetic_energy_eV": 3.37, "potential_energy_eV": {"r²SCAN": 20.16, "r²SCAN+rVV10": 20.11, "PBEsol": 19.61, "RPBE": 20.63}, "the_methods'_spread": "1.02 eV, which is 4% of the impact's energy"}, "starting_structure": {"about": "36 atoms at and beneath the first contact, relaxed in r²SCAN. All places are in Cartesian Å, with x and y from the aim, and z from the host's top. The line of flight crosses x = y = 0 at z = 2.00.", "cell": [[0.0, 8.942, 0.0], [-8.942, -4.471, 0.0], [0.0, 0.0, 25.1]], "atoms": ["W -0.60 -1.02 0.00", "W 1.66 0.66 0.00", "W -2.81 0.66 0.00", "W -0.59 3.46 0.00", "W 3.87 -1.01 0.00", "W 1.67 -3.81 0.00", "W -2.81 -3.81 0.00", "W -5.07 -1.01 0.00", "W -0.58 0.98 -1.50", "W 1.66 -1.33 -1.50", "W -2.82 -1.33 -1.50", "W -0.58 -3.49 -1.50", "W 1.66 3.14 -1.50", "W 3.89 0.98 -1.50", "W -2.82 3.14 -1.50", "W -5.05 0.98 -1.50", "W -0.58 -1.28 -3.10", "W 1.66 0.93 -3.10", "W -2.81 0.93 -3.10", "W -0.58 3.19 -3.10", "W 1.66 -3.54 -3.10", "W 3.89 -1.27 -3.10", "W -2.81 -3.54 -3.10", "W 3.89 3.20 -3.10", "W -0.58 0.95 -4.66", "W 1.66 -1.29 -4.66", "W -2.81 -1.29 -4.66", "W -0.58 -3.52 -4.66", "W 1.66 3.18 -4.66", "W 3.89 0.95 -4.66", "W -2.81 3.18 -4.66", "W -5.05 0.95 -4.66", "W -0.57 -1.28 -6.27", "W 1.66 0.95 -6.27", "W -2.81 0.95 -6.27", "W -0.57 3.19 -6.27"]}, "run_times": ["r²SCAN relaxation in VASP, 3 runs (64 atoms): 2,251 to 3,655 s each on 32 vCPUs (AMD EPYC).", "single points of a free atom or molecule in VASP, in several spin states (r²SCAN) (1 atoms): 33 s on 16 vCPUs (AMD EPYC).", "a leg of a r²SCAN trajectory in VASP, 3 runs (65 atoms): 9,158 to 12,404 s each on 32 vCPUs (AMD EPYC, Intel Xeon).", "single points in VASP (r²SCAN, r²SCAN+rVV10, PBEsol, RPBE), 2 runs (64 to 65 atoms): 826 to 1,292 s each on 32 vCPUs (Intel Xeon).", "single points of a free atom or molecule in VASP, in several spin states (r²SCAN, r²SCAN+rVV10, PBEsol, RPBE) (1 atoms): 79 s on 16 vCPUs (AMD EPYC).", "r²SCAN single point in VASP, with Bader's charges by critic2 (64 atoms): 726 s on 32 vCPUs (Intel Xeon)."]}